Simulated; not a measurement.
{"formula": "BaSrTa2O7", "space_group": "Immm", "property": "Seebeck coefficient against doping and temperature", "of": {"carriers": "electrons"}, "method": {"name": "Boltzmann equation at a constant relaxation time, on r²SCAN's bands with spin–orbit coupling", "program": "The DFT code and BoltzTraP2 26.3.1", "known_error": "In our only tests with gaps over 1 eV in r²SCAN, on three oxides and TiCoSb, whose gaps reach 2.2 eV, it fell short of all 14 measured coefficients, typically by a third. Our checks add no k-points between the lines that a note describes, so a value can occasionally be off by several times what they show, above all where many bands cross near an edge, as in a supercell."}, "notes": ["Each mass is that of one parabolic band with as many electrons and the same conductivity or Seebeck coefficient.", "While one sign of carrier conducts, the coefficient depends on how the relaxation time changes with energy, and not on its length. The second set of values has scattering in proportion to the density of states, which in doped crystals missed measurements by more, nearly always falling short, and sometimes had the wrong sign.", "The highest power factor is sought among the dopings of 10¹⁷ to 10²¹ per cm³ that give the coefficient the carriers' own sign, and leave the Fermi level within 0.5 eV of the gap.", "Doping only moves the Fermi level in the static crystal's bands, which is crude at 10²¹ per cm³. Phonon drag and polarons are left out, and whether the crystal can be so doped or so heated isn't calculated.", "The remaining notes are on the crystal's structure and ground state.", "The gap in r²SCAN is typically 20 to 30% too narrow, by our tests."], "caution": "Some of these results are doubtful; see the notes after them.", "structure": {"cell": {"a": 3.993, "b": 7.838, "c": 20.294}, "sites": [["Ba", "4i", 0, 0, 0.2378], ["Sr", "2a", 0, 0, 0], ["Sr", "2d", 0.5, 0, 0.5], ["Ta", "8l", 0, 0.2519, 0.3972], ["O", "4h", 0, 0.2129, 0.5], ["O", "4i", 0, 0, 0.3877], ["O", "4j", 0.5, 0, 0.0795], ["O", "8l", 0, 0.2464, 0.0924], ["O", "8l", 0, 0.2964, 0.3072]], "relaxed_in": "r²SCAN", "starting_structure": "a measured one from the Crystallography Open Database"}, "values": {"net_doping_per_cm3": [1e+18, 1e+19, 1e+20, 1e+21], "seebeck_coefficient_microvolt_per_K": {"300 K": [-484, -286, -107, -20], "600 K": [-567, -369, -181, -41], "900 K": [-616, -418, -225, -61]}, "seebeck_coefficient_with_scattering_by_density_of_states_microvolt_per_K": {"300 K": [-470, -271, -72, -16], "600 K": [-529, -331, -140, -34], "900 K": [-577, -379, -188, -50]}, "seebeck_coefficient_by_axis_microvolt_per_K": {"a": {"300 K": [-484, -287, -107, -21], "600 K": [-567, -369, -182, -42], "900 K": [-616, -418, -225, -61]}, "b": {"300 K": [-484, -286, -107, -20], "600 K": [-566, -369, -181, -41], "900 K": [-616, -418, -225, -61]}, "c": {"300 K": [-443, -254, -164, -12], "600 K": [-567, -372, -183, -29], "900 K": [-601, -402, -203, -54]}}, "conductivity_over_relaxation_time_1e18_per_ohm_m_s": {"300 K": [0.055, 0.55, 5.4, 46], "600 K": [0.053, 0.53, 5.2, 45], "900 K": [0.052, 0.52, 5.1, 45]}, "conductivity_over_relaxation_time_by_axis_1e18_per_ohm_m_s": {"a": {"300 K": [0.081, 0.81, 7.9, 68], "600 K": [0.079, 0.79, 7.7, 67], "900 K": [0.076, 0.76, 7.5, 66]}, "b": {"300 K": [0.085, 0.84, 8.2, 70], "600 K": [0.082, 0.81, 8.0, 69], "900 K": [0.079, 0.79, 7.8, 68]}, "c": {"300 K": [1.6e-06, 1.4e-05, 0.00012, 0.00058], "600 K": [1.4e-06, 1.4e-05, 0.00014, 0.00062], "900 K": [1.3e-06, 1.3e-05, 0.00013, 0.00066]}}, "fermi_level_above_the_conduction_band_bottom_eV": {"300 K": [-0.09, -0.03, 0.07, 0.38], "600 K": [-0.23, -0.1, 0.04, 0.38], "900 K": [-0.38, -0.2, 0.0, 0.38]}, "conductivity_mass_in_electron_masses": {"300 K": [0.51, 0.51, 0.52, 0.61], "600 K": [0.53, 0.53, 0.54, 0.62], "900 K": [0.55, 0.55, 0.55, 0.63]}, "seebeck_mass_in_electron_masses": {"300 K": [0.93, 0.91, 0.84, 0.68], "600 K": [0.88, 0.88, 0.88, 0.69], "900 K": [0.86, 0.86, 0.86, 0.7]}, "highest_power_factor_over_relaxation_time_1e10_W_per_m_K2_s": {"300 K": 6.5, "600 K": 18, "900 K": 30}, "doping_at_that_power_factor_per_cm3": {"300 K": 5e+19, "600 K": 2e+20, "900 K": 3e+20}, "seebeck_coefficient_at_that_power_factor_microvolt_per_K": {"300 K": -151, "600 K": -136, "900 K": -154}, "gap_of_these_bands_eV": 2.73}, "ground_state": {"method": "r²SCAN", "program": "dft", "energy_above_hull_meV_per_atom": 0, "magnetic_order": "none"}, "notes_on_the_results": {"notes": ["The bands have a gap of 2.73 eV, against a gap of 2.74 eV without spin–orbit coupling.", "Within 0.3 eV of their bottom, the conduction bands have minima at Γ (one valley) and at the zone-boundary point k = (0, 0, 1) (one valley, 0.12 eV higher). Here k is in the reciprocal axes of the conventional cell. Valleys with a barrier of under 15 meV between them count as one. Where two bands cross, the interpolation can make the crossing look like a valley.", "The sums count the calculated bands' states within 1.2 eV of the band edges, with BoltzTraP2's limit on the Fermi function's argument (fd._FD_XMAX) set to 60. For the second set, our script finds the mean squared velocity at each energy in bins of 0.005 meV, on up to eight randomly shifted k-meshes.", "BoltzTraP2 interpolated the bands from 556 k-points that symmetry leaves distinct, and misses further points near the edges by about 1 meV. The crystal's lattice planes lie up to 10.1 Å apart, so each k-point near a band edge was put on a line of 16 across the zone, at right angles to those planes. As a check, the sums were repeated with lines of half as many, and with a Fourier series that is smoother from one line to the next, each time with other random shifts. That changes the given tables of Seebeck coefficients and conductivities by 4% or less, with a coefficient's size taken as at least 86 μV/K and at most 500.", "The values without an axis are for grains of all orientations side by side. It can conduct under 5% as well along c as it does at best, so the coefficient there is of little use."]}, "run_times": {"this_property": ["r²SCAN+SOC single point with band energies, 5 runs (22 atoms, 36 k-points): from 40 s (bands at 32 k-points) to 2.0 min (bands at 193 k-points) on 16 vCPUs, summing to 6.5 min.", "BoltzTraP2, band interpolation and Boltzmann transport, 3 runs (22 atoms, 16 bands): from 25 s (304 irreducible k-points) to 28 s (556 irreducible k-points) on 4 vCPUs (Intel Xeon), summing to 80 s.", "BoltzTraP2, band interpolation and search for valleys (22 atoms, 16 bands, 177 irreducible k-points): 5 s on 4 vCPUs (AMD EPYC).", "Together these used 1.8 vCPU-hours."]}}